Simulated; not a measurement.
{"material": "amorphous Al₆₅Ta₂₈Hf₇ oxide", "family": "amorphous high-κ oxides", "design": {"base": "Al", "second": "Hf", "second_percent": 7, "third": "Ta", "third_percent": 28, "fourth": null, "fourth_percent": 0, "nitrogen": 0}, "nominal_atomic_percent": {"Al": 23.09, "Hf": 2.49, "O": 64.48, "Ta": 9.95}, "method": "One cell of this glass, which learned potentials quenched from the melt and DFT then relaxed. One cell's values scatter about the glass's. Springs kept the hot anions from pairing. So fast a quench leaves more disorder than a real glass has, and the composition may really crystallise or unmix. VASP then calculated the cells in r²SCAN+rVV10 at one k-point, without spin. A cell counts as relaxed if no force is over 0.15 eV/Å. A learned potential proposes how the ions follow a strain or a field, and directions in which it slides are pinned. That can leave one cell's modulus a fifth too high. The moduli are Voigt's averages, an upper bound. Neighbours are counted within 1.32 times the cation's usual distance to its three nearest anions, and their means are over the cations. The mean bond length averages each kind of bond's median. The formation energy is from the elements' crystals and molecules, whose runs had their own cutoff and k-meshes, with no correction. The electrons' responses are plain r²SCAN's. The spectrum is of independent electrons on a finer mesh, with the empty bands raised by HSE06's shift. Tauc's line is fitted where α is 30,000 to 200,000 per cm, and no gap is given where it ends well below the cells' lowest transitions. The index is at 633 nm, from ε∞ in a finite field, with that spectrum's dispersion.", "check_against_measurements": {"summary": "Against measurements on dense films and bulk glasses of oxides and oxynitrides, this method's mean error, and its root-mean-square error in a change, were: density 1% low and 5% (45 cases); Young's modulus 18% low and 21% (29 cases); index 1% high and 3% (34 cases); dielectric constant κ 3% low and 37% (76 cases); Tauc gap 13% low and 23% (31 cases, and 1 with no value). Over amorphous materials of all sorts, they were 1% high and 2% for 50 bond lengths, and 1% high and 13% for 53 coordination numbers. No formation energy or thermal conductivity was compared.", "properties": {"density": {"bar": "met", "least_change_taken_as_resolved": "12%"}, "Young's modulus": {"bar": "missed, with an error in a change of 21% (23% among films), against a bar of 11% and 64% for predicting no change", "least_change_taken_as_resolved": "26%"}, "refractive index": {"bar": "missed, with an error in a change of 4.1% among films, against a bar of 3.5% and 19% for predicting no change", "least_change_taken_as_resolved": "7%"}, "dielectric constant κ": {"bar": "missed, with an error in a change of 37% (45% among films), against a bar of 15% and 90% for predicting no change", "least_change_taken_as_resolved": "57%"}, "Tauc gap": {"bar": "missed, with an error in a change of 23%, against a bar of 9% and 39% for predicting no change", "least_change_taken_as_resolved": "26%"}, "mean bond length": {"bar": "missed, with an error in a change of 2.7% among films, against a bar of 2% and 22% for predicting no change", "least_change_taken_as_resolved": "4%"}, "mean coordination number": {"bar": "missed, with an error in a change of 13% (15% among films), against a bar of 10% and 69% for predicting no change", "least_change_taken_as_resolved": "17%"}}}, "atoms_in_the_cell": {"Al": 24, "Hf": 2, "O": 65, "Ta": 10}, "density_g_per_cm3": 5.049, "youngs_modulus_gpa": 116.67, "mean_coordination": 4.861, "mean_bond_length_angstrom": 1.875, "formation_energy_ev_per_atom": -3.156, "bulk_modulus_gpa": 87.182, "shear_modulus_gpa": 45.683, "failures": [], "structure_from_the_learned_potential": {"cubic_cell_side_angstrom": 10.864, "positions_angstrom": {"Al": [[7.471, 4.208, 1.373], [2.79, 0.34, 1.868], [3.136, 10.023, 9.683], [4.39, 7.413, 8.165], [6.961, 9.106, 1.496], [1.637, 4.657, 3.638], [8.454, 2.359, 7.371], [6.128, 5.303, 5.408], [0.063, 8.822, 8.67], [9.733, 6.66, 7.536], [8.028, 8.069, 9.344], [9.892, 8.397, 1.007], [5.717, 9.615, 7.631], [0.429, 3.232, 9.049], [10.375, 5.825, 4.615], [3.563, 0.558, 4.345], [1.448, 5.907, 9.105], [6.345, 6.397, 0.339], [5.989, 0.543, 5.406], [8.374, 9.774, 6.769], [6.617, 1.384, 0.783], [1.136, 9.92, 0.595], [2.502, 1.296, 7.386], [7.644, 7.074, 3.135]], "Hf": [[0.664, 10.402, 5.681], [5.183, 2.028, 8.566]], "O": [[4.946, 4.142, 8.611], [0.078, 4.093, 4.302], [3.735, 1.453, 2.716], [5.815, 6.568, 8.727], [10.721, 4.892, 9.734], [5.454, 1.549, 10.368], [7.301, 9.315, 8.318], [4.39, 9.056, 8.895], [7.173, 4.908, 6.733], [4.9, 10.295, 4.51], [5.568, 0.49, 7.2], [1.201, 0.726, 1.313], [8.347, 6.389, 8.644], [2.468, 10.198, 3.36], [6.459, 2.829, 1.867], [3.079, 10.076, 0.587], [7.002, 8.0, 10.851], [3.014, 6.351, 8.192], [4.816, 1.861, 4.824], [0.562, 10.123, 7.537], [10.154, 10.283, 0.649], [1.116, 6.355, 3.971], [9.848, 3.316, 7.912], [1.795, 6.132, 10.791], [4.987, 8.222, 6.693], [6.468, 10.69, 1.423], [6.575, 6.856, 4.749], [8.541, 0.681, 6.975], [7.292, 1.097, 4.397], [6.174, 8.315, 2.898], [0.925, 8.618, 4.914], [9.668, 1.497, 2.811], [0.424, 7.089, 8.316], [10.104, 6.608, 1.045], [10.185, 5.462, 6.335], [1.421, 9.359, 9.791], [4.626, 6.478, 0.21], [9.458, 8.424, 7.262], [3.634, 8.008, 4.422], [8.927, 2.893, 5.668], [9.226, 3.967, 1.381], [9.643, 8.479, 9.98], [4.126, 4.056, 1.554], [2.998, 6.819, 2.404], [3.195, 3.971, 3.939], [0.184, 1.6, 5.268], [9.039, 6.418, 3.848], [3.267, 0.683, 8.823], [0.809, 8.621, 1.813], [0.085, 2.467, 10.594], [2.546, 0.438, 5.829], [7.017, 5.871, 1.922], [1.008, 2.179, 7.621], [8.333, 1.527, 0.273], [1.982, 4.201, 8.837], [4.52, 5.363, 6.164], [7.091, 2.849, 8.335], [6.019, 4.222, 4.073], [1.375, 4.535, 1.866], [3.664, 2.614, 7.183], [6.843, 9.653, 5.797], [9.543, 10.298, 5.058], [8.506, 8.472, 2.096], [7.037, 4.835, 10.547], [1.759, 4.314, 6.205]], "Ta": [[3.327, 4.507, 7.296], [1.95, 8.165, 3.432], [0.048, 3.339, 6.177], [4.744, 3.167, 3.25], [9.092, 1.234, 4.59], [5.406, 8.439, 4.734], [3.228, 5.633, 1.056], [6.778, 4.969, 8.549], [10.037, 1.305, 0.937], [10.699, 4.947, 0.753]]}}, "structure_relaxed_by_dft": {"cubic_cell_side_angstrom": 10.822, "positions_angstrom": {"Al": [[7.457, 4.205, 1.386], [2.766, 0.343, 1.889], [3.14, 9.969, 9.686], [4.393, 7.382, 8.17], [6.92, 9.064, 1.486], [1.655, 4.607, 3.635], [8.384, 2.385, 7.308], [6.14, 5.277, 5.39], [0.07, 8.811, 8.623], [9.717, 6.639, 7.501], [8.006, 8.051, 9.302], [9.845, 8.346, 1.004], [5.704, 9.582, 7.618], [0.397, 3.251, 9.011], [10.335, 5.786, 4.583], [3.539, 0.582, 4.362], [1.442, 5.903, 9.061], [6.307, 6.369, 0.308], [5.972, 0.526, 5.386], [8.366, 9.739, 6.695], [6.599, 1.379, 0.767], [1.118, 9.887, 0.596], [2.446, 1.266, 7.395], [7.603, 7.054, 3.128]], "Hf": [[0.672, 10.339, 5.619], [5.125, 2.02, 8.549]], "O": [[4.928, 4.136, 8.569], [0.071, 4.061, 4.263], [3.724, 1.449, 2.733], [5.822, 6.541, 8.719], [10.648, 4.924, 9.644], [5.393, 1.56, 10.359], [7.302, 9.303, 8.275], [4.404, 9.024, 8.896], [7.194, 4.863, 6.699], [4.859, 10.256, 4.488], [5.54, 0.49, 7.181], [1.191, 0.747, 1.304], [8.332, 6.369, 8.61], [2.396, 10.177, 3.394], [6.46, 2.808, 1.862], [3.061, 10.02, 0.628], [6.977, 7.973, 10.799], [3.014, 6.329, 8.163], [4.813, 1.861, 4.841], [0.561, 10.127, 7.497], [10.1, 10.257, 0.651], [1.117, 6.304, 3.938], [9.775, 3.314, 7.875], [1.765, 6.091, 10.755], [4.975, 8.187, 6.689], [6.441, 10.651, 1.417], [6.564, 6.837, 4.74], [8.478, 0.713, 6.865], [7.237, 1.063, 4.316], [6.116, 8.28, 2.881], [0.869, 8.522, 4.917], [9.624, 1.476, 2.805], [0.455, 7.092, 8.251], [10.058, 6.559, 1.039], [10.162, 5.432, 6.307], [1.423, 9.325, 9.753], [4.588, 6.469, 0.181], [9.43, 8.394, 7.226], [3.586, 7.972, 4.44], [8.872, 2.904, 5.614], [9.205, 3.939, 1.389], [9.62, 8.447, 9.94], [4.172, 4.042, 1.54], [3.005, 6.81, 2.384], [3.228, 3.959, 3.917], [0.176, 1.58, 5.23], [8.996, 6.394, 3.84], [3.239, 0.667, 8.82], [0.785, 8.577, 1.805], [0.101, 2.555, 10.597], [2.529, 0.443, 5.834], [6.979, 5.862, 1.904], [0.965, 2.175, 7.603], [8.303, 1.522, 0.233], [1.959, 4.197, 8.778], [4.537, 5.341, 6.131], [7.042, 2.827, 8.312], [6.065, 4.19, 4.062], [1.408, 4.5, 1.861], [3.609, 2.589, 7.186], [6.812, 9.614, 5.762], [9.491, 10.222, 5.061], [8.461, 8.433, 2.094], [7.023, 4.796, 10.511], [1.771, 4.268, 6.13]], "Ta": [[3.328, 4.495, 7.264], [1.924, 8.111, 3.43], [0.049, 3.322, 6.144], [4.777, 3.139, 3.236], [9.026, 1.219, 4.591], [5.375, 8.411, 4.726], [3.217, 5.59, 1.052], [6.794, 4.936, 8.519], [10.0, 1.326, 0.943], [10.686, 4.908, 0.72]]}}, "run_times": ["melt and quench on the learned potential PET-MAD-S 1.6 (with VASP's single points, to correct its pressure), 6 runs (99 to 101 atoms): 6,914 to 9,198 s each on 4 vCPUs (AMD EPYC).", "r²SCAN+rVV10 relaxation in VASP, 6 runs (99 to 101 atoms): 324 to 535 s each on 16 vCPUs (AMD EPYC, Intel Xeon).", "r²SCAN response to a field in VASP, 4 runs (99 to 101 atoms): 931 to 2,385 s each on 16 vCPUs (AMD EPYC, Intel Xeon).", "r²SCAN+rVV10 force constants in VASP, 4 runs (99 to 101 atoms): 547 to 1,205 s each on 16 vCPUs (AMD EPYC, Intel Xeon).", "r²SCAN+rVV10 elastic constants in VASP, 6 runs (99 to 101 atoms): 655 to 1,349 s each on 16 vCPUs (AMD EPYC, Intel Xeon).", "HSE06 levels in VASP, 4 runs (99 to 101 atoms): 144 to 292 s each on 16 vCPUs (AMD EPYC).", "r²SCAN optical spectrum in VASP, 4 runs (99 to 101 atoms): 625 to 1,012 s each on 16 vCPUs (AMD EPYC)."]}